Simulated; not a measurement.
{"formula": "AgCoInF6", "space_group": "P-31c", "property": "magnetic ordering temperature, exchange couplings and magnons", "method": {"name": "r²SCAN+U (U = 2.3 eV on Co) fit to collinear orders' energies, with a classical Monte Carlo", "program": "The DFT code and UppASD 6.0.2", "known_error": "On oxides and fluorides with a U it was mostly too low, and came within a quarter of the measured ordering temperature for 7 of 9 in our first test but only 1 of 11 in a second, where it gave 0.1 to 2 times the measured one, and it was far too high for a ferromagnetic iodide."}, "notes": ["These values belong to the calculated collinear order, which may well not be the real one, and another order would have others.", "The couplings are from the energies of collinear orders, with the relaxed crystal held. 10 runs were made, in cells of up to 36 atoms. The k-meshes have 16 to 48 points.", "The model leaves out anisotropy, which can hold a collinear order against a small gain.", "The Curie–Weiss temperature is much rougher than an ordering temperature, and can have the wrong sign where couplings compete.", "A coupling's neighbours are the number of such pairs that an atom of its first site has, on average.", "With the same couplings, quantum spins S would have mean-field and Curie–Weiss temperatures (S + 1)/S times as large as these classical ones.", "With a U the couplings and magnons may still be too strong. Classical spins order too low, which can hide that in the temperature.", "The remaining notes are on the crystal's structure and ground state.", "In our tests on five chlorides and bromides, the gap in r²SCAN with a U was up to 1.5 eV too narrow. We have tested no fluoride, whose gap may be several eV too narrow.", "r²SCAN+U can choose the wrong magnetic order, or give one to a crystal that really has none."], "caution": "Some of these results are doubtful; see the notes after them.", "structure": {"cell": {"a": 5.545, "c": 9.928}, "sites": [["Ag", "2b", 0, 0, 0], ["Co", "2c", "1/3", "2/3", 0.25], ["In", "2d", "2/3", "1/3", 0.25], ["F", "12i", 0.0051, 0.3668, 0.1417]], "relaxed_in": "r²SCAN+U (U = 2.3 eV on Co)", "starting_structure": "a calculated one from the Alexandria database"}, "values": {"curie_temperature_K": null, "mean_field_temperature_K": null, "curie_weiss_temperature_K": -0.77, "model_keeps_the_order": false, "magnon_bandwidth_meV": null, "mean_spins_with_what_they_induce_μB": {"Co": 3.0}, "chief_couplings": [{"pair": "Co–Co", "distance_Å": 5.55, "neighbours": 6, "J_meV": -0.02}, {"pair": "Co–Co", "distance_Å": 5.91, "neighbours": 6, "J_meV": -0.01}, {"pair": "Co–Co", "distance_Å": 8.1, "neighbours": 6, "J_meV": 0.0}]}, "ground_state": {"method": "r²SCAN+U", "program": "dft", "energy_above_hull_meV_per_atom": 43, "magnetic_order": "ferromagnetic", "kind_of_order_is_decided_in_this_method": false}, "notes_on_the_results": {"notes": ["They are fitted to E = −Σ J e·e over pairs of unit vectors, so a positive J favours parallel spins. There are 3 couplings, out to 8.1 Å, which take in those of longer bonds. The fit misses the energies by 0.00 meV per spin, where those energies span 0.12 meV per spin. One of the orders lies 0.12 meV per spin below the calculated order.", "All of one atom's couplings add up to: Co −0.20 meV.", "Cooled in UppASD, the model ends in a spiral with a period of about 8.1 Å, 0.13 meV per spin below this order. In that state the Co–Co pairs at 5.55 Å that are parallel in this order have a mean cosine of −0.49, and the Co–Co pairs at 5.91 Å that are parallel in this order have a mean cosine of −0.08.", "In a classical Monte Carlo (UppASD) the cooled state orders at 0.09 K, against 0.26 K in mean field. Since that state isn't the collinear order that was calculated, neither of its temperatures is given as a value.", "The remaining notes are on the crystal's structure and ground state.", "The magnetic order is undecided, since the lowest states are too close to rank with confidence."]}, "run_times": {"this_property": ["r²SCAN+U single point, 2 runs (18 atoms, 48 k-points, spin-polarised): 16 to 33 s each on 4 vCPUs (AMD EPYC).", "r²SCAN+U single point, 8 runs (36 atoms, spin-polarised): from 15 s (32 k-points) to 23 s (16 k-points) on 16 vCPUs (AMD EPYC), summing to 2.5 min.", "UppASD, classical Heisenberg Monte Carlo temperature scan with the model's ground state (2 spins and 18 couplings per cell, supercells of some thousands of spins): 34 s on 16 vCPUs (AMD EPYC).", "Together these used 53 vCPU-minutes."]}}